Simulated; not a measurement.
{"formula": "Ni5CuAl4", "space_group": "P4/mmm", "property": "Bader charges", "method": {"name": "r²SCAN, with Bader's analysis of the density", "program": "our DFT code", "known_error": "In our tests on over 100 crystals, our DFT code's and VASP's mean charges of an element differed by 0.01 e in the median, and by about 0.3 e at most, in perchlorates, where our DFT code's match a calculation with all the electrons."}, "notes": ["Sites are numbered by element in the order of the structure's list, and are given only where an element's atoms differ by 0.05 e or more.", "A Bader charge is not an oxidation state: in a salt it's usually smaller, and in an alloy it also counts how the atoms share the space.", "Our own script averages the atoms' charges, and gives any maximum of the density on a bond between two like atoms of a non-metal or metalloid to those atoms.", "Electrons between the atoms, as in an electride, count as an atom's unless the density has a maximum there."], "values": {"mean_charges_e": {"Ni": -1.51, "Cu": -0.06, "Al": 1.9}, "charges_of_unlike_sites_e": {"Ni1": -1.87, "Ni2": -1.82, "Ni3": -1.02, "Al1": 1.87, "Al2": 1.93}, "mean_basin_volumes_Å3": {"Ni": 16.3, "Cu": 11.2, "Al": 5.6}}, "structure": {"cell": {"a": 2.865, "c": 14.065}, "sites": [["Ni", "1a", 0, 0, 0], ["Ni", "2g", 0, 0, 0.204], ["Ni", "2g", 0, 0, 0.402], ["Cu", "1d", 0.5, 0.5, 0.5], ["Al", "2h", 0.5, 0.5, 0.1019], ["Al", "2h", 0.5, 0.5, 0.3062]], "relaxed_in": "r²SCAN", "starting_structure": "a calculated one from the Alexandria database"}, "ground_state": {"method": "r²SCAN", "program": "our DFT code", "energy_above_hull_meV_per_atom": 18, "magnetic_order": "none"}, "run_times": {"this_property": ["Our DFT code, r²SCAN single point with Bader charges (10 atoms, 864 k-points): 40 s on 4 vCPUs (AMD EPYC)."]}}